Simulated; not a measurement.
{"reaction": "CoCl(CO)4 → Co(CO)4 + Cl", "what": "Loss of Cl from tetracarbonylchlorocobalt as a radical, in the gas", "ligands": {"CO": "carbonyl"}, "about": "Each species is calculated as one uncharged molecule in vacuum, in its lowest form found, whatever its form in a real solid, liquid or vapour. Molecules are chosen to fill series, and some have never been made.", "series": ["Loss of X from Co(CO)4X as a radical, in the gas"], "method": {"program": "The DFT code, in Gaussian basis sets, with all electrons and scalar relativity (X2C).", "structures": "Shapes, conformers and spins were searched with the learned potential OrbMol-v2. The lowest few of each spin were then relaxed in PBE0-D3(BJ), which also gave the harmonic vibrations. That used x2c-TZVPPall on C and H, and the energies' basis on other atoms.", "energies": "Single points on those structures, each with a search for lower electronic states, in x2c-TZVPPall (quadruple zeta from K on) with added diffuse functions, and with no counterpoise correction. Open shells are unrestricted, and so is a singlet where that lowers it. Each species has the spin that is lowest in ωB97M-V, which is the main method. ωB97M(2) is a double hybrid. Its second-order term can fail badly for a partly filled d shell, above all in the first row.", "CCSD(T)": "On restricted Hartree–Fock orbitals, in x2c-TZVPPall, plus MP2's change on going to x2c-QZVPPall with added diffuse functions. Hf to Hg instead have cc-pwCVTZ-PP and cc-pwCVQZ-PP, with core potentials. The valence is correlated, with any shells just under it, and the rest is frozen. It isn't extrapolated to a complete basis.", "thermal_terms": "An ideal gas at 1 bar, of rigid rotors with PBE0-D3(BJ)'s unscaled harmonic vibrations. The entropy of modes under about 100 cm⁻¹ is damped by Grimme's formula. Only one conformer counts, so entropies and free energies of floppy molecules are rough. All the methods share these terms, and the spin–orbit shift.", "charges_and_bond_orders": "Intrinsic charges and spin populations come from the DFT code's own form of intrinsic atomic orbitals, and bond orders are Wiberg–Mayer indices in similar orbitals.", "spin_orbit_coupling": "Only degenerate radicals' first-order lowering is counted, from their PBE0 orbitals, or for a free atom from the DFT code's built-in PBE atom."}, "check_against_measurements": "On 30 measured transition metals' bond enthalpies (nearly all to F, Cl or methyl, and none of them to Zr or Hf), ωB97M-V is off by a mean of 18 kJ/mol (4.8%), and passes the marks that were set beforehand. Its changes between like molecules are 23% off, and 47 of the 49 clear ones have the right sign. The other methods' mean errors are PBE0-D3(BJ) 3.7%, r²SCAN-D4 6.2%, ωB97M(2) 5.3%, CCSD(T) 3.8% on 25. CCSD(T)'s leaves out 1 case with a free Cu atom or opposed spins, withheld by a rule made after this check showed that such values can be far off.", "check_of_the_search": "Of 139 random reactions that were searched again, with 2.5 times the effort and other random starts, 0 of 263 species and 2 of 32 saddles came out over 4 kJ/mol lower. The largest fall in a barrier was 41 kJ/mol (13%). The reaction enthalpies moved by a mean of 0.1 kJ/mol (0.04%). That leaves out 1 whose repeat hadn't ended.", "doubts": ["Some of these results are doubtful; see the notes after them."], "products_less_reactants": {"enthalpy_at_298_K_kJ_per_mol": {"ωB97M-V": 246.9, "PBE0-D3(BJ)": 236.6, "r²SCAN-D4": 245.4, "ωB97M(2)": 251.8, "CCSD(T)": 246.5}, "agreement": "The 5 values agree on its sign. They span 15 kJ/mol, or 6% of ωB97M-V's.", "its_parts_kJ_per_mol": {"ωB97M-V electronic energy": 254.8, "spin–orbit shift": -3.7, "PBE0-D3(BJ) zero-point energy": -6.9, "heating to 298 K": 2.6}, "PBE0-D3(BJ)_entropy_at_298_K_J_per_mol_K": 141, "ωB97M-V_Gibbs_energy_at_1_bar_kJ_per_mol": {"298 K": 205, "500 K": 176, "700 K": 147}, "D3(BJ)_dispersion's_part_of_PBE0's_value_kJ_per_mol": 9.8}, "the_broken_bond_in_PBE0-D3(BJ)": {"ligand": "Cl", "distances_Å": {"Co–Cl": 2.244}, "bond_order": 0.46, "relaxed_force_constant_N_per_m": 181, "ligand's_intrinsic_charge_e": -0.44, "ligand's_Bader_charge_e": -0.51, "electronic_energy_to_part_the_unrelaxed_fragments_kJ_per_mol": 262, "their_relaxation_afterwards_kJ_per_mol": {"the rest": -18, "the ligand": 0}}, "ceilings_on_the_rate": {"method": "A rough ceiling, as no path was searched: the equilibrium constant, times the rate at which the two products would rejoin if every collision of hard spheres 5 Å across did so, and at most kT/h. A barrier to rejoining, a change of spin or the need to line up makes the real rate lower, perhaps by powers of ten. It's the forward rate alone, in the high-pressure limit, so a small molecule at a reactor's pressure can be far slower, and a surface far faster. The rates aren't checked against measurements, and an error of 10 kJ/mol changes one 8-fold at 300 °C. The methods share their entropies, whose error can be tenfold too, and isn't in the spread.", "200 °C": {"log10_of_the_rate_per_s": {"ωB97M-V": -10.0, "PBE0-D3(BJ)": -8.9, "r²SCAN-D4": -9.8, "ωB97M(2)": -10.5, "CCSD(T)": -10.0}, "spread_across_methods_in_powers_of_ten": 1.7, "in_ωB97M-V": {"set_by": "the products' parting", "ΔH_kJ_per_mol": 247, "log10_of_the_prefactor_of_exp(−ΔH/RT)_per_s": 17.3}}, "300 °C": {"log10_of_the_rate_per_s": {"ωB97M-V": -5.3, "PBE0-D3(BJ)": -4.3, "r²SCAN-D4": -5.1, "ωB97M(2)": -5.7, "CCSD(T)": -5.2}, "spread_across_methods_in_powers_of_ten": 1.4, "in_ωB97M-V": {"set_by": "the products' parting", "ΔH_kJ_per_mol": 247, "log10_of_the_prefactor_of_exp(−ΔH/RT)_per_s": 17.3}}, "400 °C": {"log10_of_the_rate_per_s": {"ωB97M-V": -1.9, "PBE0-D3(BJ)": -1.1, "r²SCAN-D4": -1.8, "ωB97M(2)": -2.3, "CCSD(T)": -1.9}, "spread_across_methods_in_powers_of_ten": 1.2, "in_ωB97M-V": {"set_by": "the products' parting", "ΔH_kJ_per_mol": 247, "log10_of_the_prefactor_of_exp(−ΔH/RT)_per_s": 17.2}}}, "species": [{"species": "CoCl(CO)4", "name": "tetracarbonylchlorocobalt", "formula": "C4ClCoO4", "spin": "singlet", "spins_tried": ["singlet", "triplet"], "electronic_energies_of_other_low_spins_over_this_one_kJ_per_mol": {"triplet": {"ωB97M-V": 15.8, "PBE0-D3(BJ)": 33.0, "r²SCAN-D4": 79.0, "ωB97M(2)": 180.3}}, "starts_relaxed": {"by the learned potential": 34, "by DFT, until clearly higher": 3}, "in_PBE0-D3(BJ)": {"bonds_to_the_centre": [{"ligand": "Cl", "count": 1, "distances_Å": {"Co–Cl": 2.244}, "bond_order": 0.46, "relaxed_force_constant_N_per_m": 181, "ligand's_intrinsic_charge_e": -0.44}, {"ligand": "CO", "count": 3, "distances_Å": {"Co–C": 1.816}, "bond_order": 0.6, "relaxed_force_constant_N_per_m": 190, "ligand's_intrinsic_charge_e": -0.07}, {"ligand": "CO", "count": 1, "distances_Å": {"Co–C": 1.756}, "bond_order": 0.8, "relaxed_force_constant_N_per_m": 302, "ligand's_intrinsic_charge_e": -0.04}], "angles_degrees": {"C–Co–C": [94, 119, 120], "C–Co–Cl": [86, 180]}, "centre's_charge_e": {"intrinsic": 0.7, "Bader": 0.73}, "dipole_moment_D": 3.33, "highest_filled_level_eV": -7.6, "orbital_gap_eV": 5.22, "zero_point_energy_kJ_per_mol": 91.6, "entropy_at_298_K_J_per_mol_K": 434, "strongest_harmonic_infrared_bands_[cm⁻¹,km/mol]": [[374, 28], [446, 31], [588, 172], [2168, 2405], [2226, 123]], "atoms_Å": "Co 0.000 0.000 0.000; Cl 0.628 0.165 -2.148; C -1.699 -0.053 -0.641; O -2.729 -0.084 -1.104; C -0.490 -0.122 1.681; O -0.805 -0.200 2.766; C 0.978 -1.531 0.028; O 1.600 -2.473 -0.022; C 0.831 1.599 0.222; O 1.365 2.592 0.295"}}, {"species": "Co(CO)4", "name": "tetracarbonylcobalt", "formula": "C4CoO4", "spin": "doublet", "⟨S²⟩_in_ωB97M-V": 0.78, "starts_relaxed": {"by the learned potential": 16, "by DFT, until clearly higher": 2}, "in_PBE0-D3(BJ)": {"bonds_to_the_centre": [{"ligand": "CO", "count": 3, "distances_Å": {"Co–C": 1.809}, "bond_order": 0.68, "relaxed_force_constant_N_per_m": 240, "ligand's_intrinsic_charge_e": -0.17}, {"ligand": "CO", "count": 1, "distances_Å": {"Co–C": 1.819}, "bond_order": 0.69, "relaxed_force_constant_N_per_m": 206, "ligand's_intrinsic_charge_e": -0.15}], "angles_degrees": {"C–Co–C": [98, 99, 118]}, "centre's_charge_e": {"intrinsic": 0.67, "Bader": 0.63}, "centre's_intrinsic_spin_population": 0.98, "dipole_moment_D": 0.36, "highest_filled_level_eV": -7.06, "orbital_gap_eV": 3.74, "zero_point_energy_kJ_per_mol": 84.7, "entropy_at_298_K_J_per_mol_K": 410, "strongest_harmonic_infrared_bands_[cm⁻¹,km/mol]": [[446, 22], [482, 23], [516, 185], [2121, 2592], [2133, 753]], "atoms_Å": "Co 0.000 0.000 0.000; C -1.481 -0.286 1.000; O -2.416 -0.495 1.609; C 1.608 -0.307 0.771; O 2.618 -0.530 1.238; C -0.090 1.251 -1.305; O -0.149 2.009 -2.148; C -0.088 -1.485 -1.046; O -0.144 -2.411 -1.698"}}, {"species": "Cl", "name": "chlorine atom", "formula": "Cl", "smiles": "[Cl]", "spin": "doublet", "⟨S²⟩_in_ωB97M-V": 0.752}], "notes_on_the_results": {"doubts": ["In ωB97M-V the triplet of CoCl(CO)4 is only 16 kJ/mol higher, which is too little to be sure of its spin.", "CCSD(T) is unsure for CoCl(CO)4, whose T1 diagnostic is 0.044."]}, "run_times": ["search over shapes, conformers and spins, with the learned potential OrbMol-v2, 2 runs (9 to 10 atoms): 46 to 61 s each on 4 vCPUs (AMD EPYC).", "PBE0-D3(BJ) relaxations and vibrations, in the DFT code (10 atoms): 814 s on 8 vCPUs (AMD EPYC).", "single points in four functionals, with PBE0's charges and bond orders, in the DFT code, 2 runs (10 atoms): 138 to 280 s each on 8 vCPUs (AMD EPYC).", "PBE0-D3(BJ) relaxations and vibrations, in the DFT code, 2 runs (1 to 9 atoms): 5 to 779 s each on 4 vCPUs (AMD EPYC, Intel Xeon).", "single points in four functionals, with PBE0's charges and bond orders, in the DFT code, 2 runs (1 to 9 atoms): 7 to 145 s each on 4 vCPUs (AMD EPYC, Intel Xeon).", "CCSD(T) in a triple-zeta basis, and MP2 in a quadruple-zeta one, in the DFT code (10 atoms): 368 s on 16 vCPUs (AMD EPYC).", "CCSD(T) in a triple-zeta basis, and MP2 in a quadruple-zeta one, in the DFT code, in which at least one calculation stopped for want of memory (9 atoms): 637 s on 16 vCPUs (AMD EPYC).", "CCSD(T) in a triple-zeta basis, and MP2 in a quadruple-zeta one, in the DFT code (9 atoms): 1,390 s on 32 vCPUs (AMD EPYC).", "CCSD(T) in a triple-zeta basis, and MP2 in a quadruple-zeta one, in the DFT code (1 atoms): 4 s on 4 vCPUs (AMD EPYC).", "PBE0-D3(BJ) single points of the two unrelaxed fragments, in the DFT code (9 atoms): 19 s on 4 vCPUs (AMD EPYC)."]}